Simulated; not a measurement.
{"formula": "MnO", "space_group": "Fm-3m", "property": "relaxed structure and ground state", "method": {"name": "RPBE", "program": "dft", "in_general": "The crystal is relaxed with density functional theory in a plane-wave PAW code, using RPBE, a GGA functional, with spin. DFT starts from a learned potential's guess (PET-MAD or PET-OMat) where that lies near the starting structure, and from the starting structure too where the guess goes far. A few collinear magnetic orders are tried wherever a moment survives, and the relaxation keeps the starting symmetry unless such an order lowers it. All this is at 0 K, for perfectly ordered crystals, without zero-point energy, spin–orbit coupling, a Hubbard U or long-range dispersion forces."}, "structure": {"cell": {"a": 4.489}, "sites": [["Mn", "4a", 0, 0, 0], ["O", "4b", 0.5, 0.5, 0.5]], "relaxed_in": "RPBE", "starting_structure": "a measured one from the Crystallography Open Database", "before_relaxation": {"space_group": "Fm-3m", "cell": {"a": 4.446}, "sites": [["Mn", "4a", 0, 0, 0], ["O", "4b", 0.5, 0.5, 0.5]]}}, "values": {"volume_Å3_per_atom": 11.31, "density_g_per_cm3": 5.21, "formation_energy_eV_per_atom": -1.246, "band_gap_eV": 0.86, "least_direct_gap_eV": 1.5, "magnetic_order": "antiferromagnetic", "net_spin_moment_μB_per_formula_unit": 0.0, "largest_atomic_spin_moment_μB": 4.11}, "measured": ["Measured at an unlisted temperature: a = 4.446 Å (Zhang, Physics and Chemistry of Minerals, 1999; COD 9006658). The relaxed volume is 2.9% larger."], "notes_on_the_results": {"notes": ["Relaxed MnO: space group Fm-3m, 2 atoms in the primitive cell, 11.31 Å³ per atom, 5.21 g/cm³", "Neighbours: Mn has 6 O at 2.24 Å [MnO₆ octahedron]. O has 6 Mn at 2.24 Å. The shortest Mn–Mn distance is 3.17 Å.", "Formation energy: −1.246 eV per atom, from α-Mn (space group I-43m, taken as ferrimagnetic, unlike the real metal) and O₂ molecules.", "Magnetism: antiferromagnetic, with no net moment. Spins are opposed in half of the Mn–Mn pairs at 3.17 Å and in all at 4.49 Å. The spins form alternating (111) layers, 2.6 Å apart. The pairs that O bridges at over 140° are Mn–O–Mn at 4.49 Å (180°), all opposed. The moments within atomic spheres, whose radii are about 0.4 of each atom's shortest bond and so grow with it, are Mn ±4.11 μB.", "This is the lowest state found from six collinear starts. On the structure relaxed from parallel spins, rougher runs with fewer k-points give the states these energies in meV per Mn, by the share of Mn–Mn pairs that are opposed: this order (half at 3.20 Å and all at 4.53 Å), −139; 2/3 at 3.20 Å and 1/3 at 4.53 Å, −114; 2/3 at 3.20 Å and none at 4.53 Å, −82; 1/4 at 3.20 Å and half at 4.53 Å, −76; parallel, 0. With each relaxed and with the full k-points, this state lies 151 meV per Mn below parallel spins. The list leaves out further states, from −71 up. In the list, the states at −114, −82 and 0 are metals.", "This order strains the crystal by up to 2.6%, which is averaged out in the structure above.", "Band gap (RPBE): 0.86 eV, indirect. The least direct gap is 1.50 eV. That is in the zone of the magnetic cell, which is twice as large as the crystal's primitive cell and folds its bands."]}, "run_times": {"this_calculation": ["RPBE single point, 10 runs (spin-polarised): from 1 s (2 atoms, 7×7×7 k-mesh) to 9 s (4 atoms, 864 k-points) on 4 vCPUs (Intel Xeon), summing to 37 s.", "RPBE relaxation, 3 runs (spin-polarised): from 9 s (2 atoms, 16×16×16 k-mesh, 5 steps) to 20 s (4 atoms, 500 k-points, 5 steps) on 4 vCPUs (Intel Xeon), summing to 40 s.", "RPBE single point with band energies, 2 runs (4 atoms, 864 k-points, spin-polarised): 4 s (bands at 13 k-points) and 9 s (bands at 300 k-points) on 4 vCPUs (Intel Xeon).", "Together these used 6.0 vCPU-minutes."]}}